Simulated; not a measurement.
{"formula": "Be2Ge2AsP3", "space_group": "C2", "property": "point defect", "of": {"defect": "As vacancy"}, "method": {"name": "HSE06 supercell at one k-point, with the atoms held where r²SCAN left them after a search in PBEsol, and corrected for its size", "program": "VASP 6.6.1, with our DFT code for the band gap and the permittivities, and pydefect 0.10.1 for the correction", "known_error": "Seven anion vacancies' levels were 0.5 eV from measured ones on average."}, "notes": ["Charges from +3 to −1 were calculated, in a supercell of 48 atoms whose images lie 9.8 Å apart. There, at one mean-value k-point, away from Γ, VASP relaxed twelve defect structures with PBEsol, and then, with r²SCAN, the best at each charge that the defect held. A relaxation stops, often at its first step in the second functional, once it is predicted to gain under 4 meV more in the first or 8 meV in the second, and that gain is counted. One that runs out of steps may have up to 50 meV left. The size correction (after Kumagai and Oba) uses a static permittivity of 11.0 to 11.3 by axis."], "values": {"host_band_gap_eV": 1.48, "stable_charges": [1, 0, -1], "transition_levels": [{"charges": "+1/0", "above_valence_band_eV": 0.45, "below_conduction_band_eV": 1.03}, {"charges": "0/-1", "above_valence_band_eV": 0.9, "below_conduction_band_eV": 0.58}]}, "structure": {"cell": {"a": 11.739, "b": 5.235, "c": 5.241, "beta": 116.47}, "sites": [["Be", "4c", 0.1283, 0, 0.87], ["Ge", "4c", 0.1265, 0.513, 0.3815], ["As", "2a", 0, 0.2265, 0], ["P", "2b", 0, 0.7838, 0.5], ["P", "4c", 0.2499, 0.2571, 0.7739]], "relaxed_in": "r²SCAN", "starting_structure": "a calculated one from the Open Quantum Materials Database"}, "ground_state": {"method": "r²SCAN", "program": "our DFT code", "energy_above_hull_meV_per_atom": 4, "magnetic_order": "none"}, "notes_on_the_results": {"notes": ["VASP then ran HSE06 on three of the defect's structures and on the perfect cell, with the atoms held. Those are the states that were stable in r²SCAN or might become so, and the hybrid hasn't tested any other charge. The valence-band top is the perfect cell's highest level, moved by r²SCAN's step from its k-point to the true top, and the gap of 1.5 eV is HSE06's by our DFT code.", "As the Fermi level rises through the gap, the defect's charge goes from +1 to 0, then −1. (+1/0) lies 0.45 eV above the valence-band top and 1.03 eV below the conduction-band bottom. (0/−1) lies 0.90 eV above the valence-band top and 0.58 eV below the conduction-band bottom.", "Counting from the valence-band top, the study from r²SCAN's energies, in the same gap, has (+1/0) at 0.40 eV; (0/−1) at 0.91 eV.", "At a charge of +1, its 2 nearest Be (at first 2.25 Å away) move about 0.3 Å outwards, and its 2 nearest Ge (at first 2.41 Å away) move about 0.25 Å inwards. At a charge of 0, with one unpaired electron and 51% of the atoms' spin on two Ge, its 2 nearest Be (at first 2.25 Å away) move about 0.25 Å outwards, and its 2 nearest Ge (at first 2.41 Å away) move about 0.3 Å inwards. At a charge of −1, its 2 nearest Be (at first 2.25 Å away) move about 0.15 Å outwards, and its 2 nearest Ge (at first 2.41 Å away) move about 0.4 Å inwards.", "The remaining notes are on the crystal's structure and ground state.", "At its size, the gap in r²SCAN is typically 20 to 40% too narrow, by our tests, and can be under half the real one."]}, "run_times": {"this_property": ["Our DFT code, r²SCAN single point, 2 runs (8 atoms): 6 s (72 k-points) and 11 s (245 k-points) on 4 vCPUs (AMD EPYC).", "Our DFT code, HSE06 single point with band energies (8 atoms, 5×5×5 k-mesh, bands at 3 k-points): 60 s on 16 vCPUs (AMD EPYC).", "Our DFT code, r²SCAN single point with band energies (8 atoms, 128 k-points, bands at 4 k-points): 6 s on 4 vCPUs (AMD EPYC 9R45).", "Our DFT code, r²SCAN DFPT Γ-point phonons, permittivity and Born charges with their ground state (8 atoms, 147 k-points, 9×9×9 k-mesh for the density and further k-points of its own for the field's response): 51 s on 16 vCPUs (AMD EPYC).", "pydefect, finite-size charge corrections, 13 runs: 1 to 3 s each on 4 vCPUs, summing to 26 s.", "Its runs, timed or not, include those on the perfect crystal, and the semilocal search for the defect's structures."]}}